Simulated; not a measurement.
{"formula": "Ru2Si3", "space_group": "Pbcn", "property": "band gap under pressure", "method": {"name": "r²SCAN, from cells of slightly less and more volume with the shape and atoms relaxed, at 0 K", "program": "dft", "known_error": "In our tests of r²SCAN on nine mostly stiff crystals without moments, the gap's dE/d ln V was on average 1.0 eV from the measured one and its dE/dP 7 meV per GPa, though a soft crystal's error per GPa can be many times that."}, "notes": ["The remaining notes are on the crystal's structure and ground state.", "In an intermetallic compound, boride, carbide or silicide of a transition metal, the gap in r²SCAN can be too wide as well as too narrow."], "caution": "Some of these results are doubtful; see the notes after them.", "structure": {"cell": {"a": 11.084, "b": 8.946, "c": 5.537}, "sites": [["Ru", "4c", 0, 0.0399, 0.25], ["Ru", "4c", 0, 0.5761, 0.25], ["Ru", "8d", 0.2457, 0.1877, 0.2372], ["Si", "8d", 0.0739, 0.2061, 0.9427], ["Si", "8d", 0.1328, 0.3971, 0.3964], ["Si", "8d", 0.1792, 0.0631, 0.5869]], "relaxed_in": "r²SCAN", "starting_structure": "a calculated one from the Materials Project"}, "values": {"gap_slope_with_pressure_meV_per_GPa": 1.0, "gap_slope_with_log_volume_eV": -0.22, "least_direct_gap_slope_with_log_volume_eV": -0.22, "hydrostatic_bulk_modulus_GPa": 216}, "ground_state": {"method": "r²SCAN", "program": "dft", "energy_above_hull_meV_per_atom": 0, "band_gap_eV": 0.66, "magnetic_order": "none"}, "notes_on_the_results": {"notes": ["With 2% less and more volume (steps of 0.02 in ln V), and the shape and atoms relaxed, the pressure changes by +4.52 and −4.13 GPa, which is a bulk modulus of 216 GPa. Each 1% of volume changes a by 0.38%, b by 0.28% and c by 0.34%.", "The r²SCAN gap changes by +4 meV when squeezed and by −5 meV when stretched, so dE/d ln V is −0.22 eV and dE/dP is 1.0 meV per GPa.", "The gap stays direct, so the least direct gap has nearly the same slope.", "A slope of under 1 eV in the volume is within the method's error, so even its sign is unsure.", "The remaining notes are on the crystal's structure and ground state.", "Learned potentials relaxed some other structures of this formula and put them higher, and DFT didn't calculate them, so one may still be lower."]}, "run_times": {"this_property": ["r²SCAN relaxation in a fixed cell, 6 runs (40 atoms, 90 k-points): from 34 s (2 steps) to 2.0 min (6 steps) on 16 vCPUs (AMD EPYC), summing to 6.8 min.", "r²SCAN single point with band energies, 3 runs (40 atoms, 54 k-points, bands at 14 k-points): 14 to 19 s each on 16 vCPUs (AMD EPYC), summing to 47 s.", "Together these used 2.0 vCPU-hours."]}}